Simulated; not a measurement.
{"material": "amorphous SiO₂/largely crystalline HfO₂ with an oxide layer of 75% Dy and 25% Lu", "family": "dipole layers between amorphous silica and largely crystalline hafnia", "design": {"dopant": "Dy", "codopant": "Lu", "share": 25}, "added_cations_1e14_per_cm2": {"Dy": 5.44, "Lu": 1.81}, "method": "Learned potentials made this structure. NEP89 quenched the two films, and PET-MAD relaxed them, and then, with every mass set to 25 u, melted the middle of the stack at 5000 K, held it at 3200 K for 4.5 ps, cooled it to 1400 K in 9 ps and then to 100 K, and relaxed it. r²SCAN in our DFT code at 500 eV (PAW, Γ point, dipole correction) then relaxed it for up to 12 steps, towards 0.12 eV/Å. Atoms tagged 0 stayed where the potentials put them, and those tagged 2 moved as one body. The undoped stacks' and crystalline oxides' values were calculated beforehand in our DFT code, with the same PAW files. A threshold shift is the vacuum step of a blank, which is the same stack with a layer of HfO₂, less this stack's. The learned potential is poor for open 4f shells, so it melted Y in place of Dy, and only the DFT relaxation tells the two apart. There Dy is trivalent, with its 4f electrons held in the core, so their levels are left out of the gap.", "check_against_measurements": "This method missed its check: for six elements, differences between mean shifts were 0.32 V off, where 0.25 was allowed and predicting no change gives 0.44. That supports a large change's direction, and not its size. The other quantities are unchecked. Measured with Dy alone, in other stacks: about −0.25 V from a 1 nm cap, of which an unknown share reached the interface (Van Elshocht et al., Journal of Vacuum Science and Technology B 27, 209, 2009). No measured shift was compared for Lu.", "limits": "There is no silicon channel, gate metal or fixed charge, and the layer was put at the interface by hand. The potentials have no explicit long-range electrostatics. PET-MAD's energies favour large dipoles more than r²SCAN's do, so it probably exaggerates differences between layers. The slab's free faces can set its gap. The melt's height is fixed by an assumed volume for each oxide, which the added thickness mostly repeats.", "note": "This is one small glass. Its step scatters from glass to glass by 0.6 to 1.2 V, depending on the layer, so only the mean of many is a prediction. A state's shares are as our DFT code divides it among the atoms, and another division would give other shares.", "caution": "Some of these results are doubtful; see the notes after them.", "zero_of_the_shifts": "The blank only adds HfO₂ to HfO₂, which should shift nothing, yet its vacuum step lies 0.26 ± 0.05 V from that of the stack with no layer, for an unknown cause. So the zero of these shifts is unsure by about that much, and those from the blank were mostly more negative than the measured ones.", "threshold_shift_of_all_cells_V": {"mean": -0.38, "standard_error": 0.07, "cells": 128, "mean_from_the_stack_with_no_layer": -0.116}, "r2SCAN": {"vacuum_step_hafnia_less_silica_eV": -1.397, "slab_gap_eV": 4.294, "highest_filled_state_shares": {"Si": 0.03, "O": 0.95, "Hf": 0.0, "Dy": 0.01, "Lu": 0.01}, "lowest_empty_state_shares": {"Si": 0.01, "O": 0.52, "Hf": 0.39, "Dy": 0.08, "Lu": 0.0}, "threshold_shift_V": 0.156, "largest_force_left_eV_per_angstrom": 0.051, "dopants": {"Dy": {"effective_coordination_number": 5.14, "oxygen_bond_angstrom": 2.253, "share_of_its_oxygens_on_Si": 0.44, "share_of_its_oxygens_on_Hf": 0.67}, "Lu": {"effective_coordination_number": 4.8, "oxygen_bond_angstrom": 2.203, "share_of_its_oxygens_on_Si": 0.45, "share_of_its_oxygens_on_Hf": 0.55}}, "Si_O_Si_bridges": 40, "oxygens_on_one_Si": 16, "O_O_bonds": 0}, "structure_from_the_learned_potentials": {"cell_angstrom": [10.5, 10.5, 29.0], "elements": "Si Si O O O O Si Si O Si Si Si O O Si O O O O O Si Si Si O Si Si O O Si Si O Si O O O O O Si Si O O O O O O O O O O O Si O Si O O O Si O O O Si O O O O O O O O Si Si O O O O O Hf Hf Hf O O O Hf O O O O O Hf O Hf O Hf O O O O Hf O O Hf O Hf Hf Hf O O Hf Hf O Hf O O O O O Hf O O O O O Hf Hf Hf O Hf O Hf O O O O O O Hf O O O O O Hf O Hf O O O O O Dy O Dy Dy O Dy O Lu O O Dy O Dy O Lu", "tags": "11101110100010000010101010011111000100001110011001001010010111100110010111211111121212222121212112221222111211222212111221212112221111222222112111111111111111111111", "positions_angstrom": [[2.017, 9.762, 12.327], [8.219, 0.973, 9.216], [1.912, 5.719, 9.51], [2.651, 1.291, 7.172], [1.745, 8.151, 12.402], [9.707, 8.536, 11.932], [5.78, 8.293, 11.165], [8.625, 1.405, 6.063], [2.305, 3.644, 13.939], [2.862, 2.906, 7.103], [1.826, 6.92, 8.455], [10.411, 3.842, 6.013], [3.708, 2.086, 11.767], [6.499, 3.457, 7.336], [7.624, 4.631, 7.38], [4.256, 3.054, 6.181], [7.015, 5.874, 6.556], [8.949, 10.359, 5.64], [5.772, 3.624, 10.295], [7.37, 8.236, 5.514], [9.531, 10.161, 11.914], [3.783, 0.12, 7.21], [2.49, 4.266, 9.911], [3.461, 9.398, 6.178], [0.232, 7.738, 12.917], [7.291, 8.768, 8.721], [8.755, 1.414, 7.706], [5.89, 7.062, 12.245], [7.765, 9.873, 14.49], [7.389, 3.912, 10.189], [8.598, 0.054, 13.203], [4.729, 3.389, 11.531], [2.096, 7.242, 5.309], [6.136, 8.044, 7.83], [7.091, 1.838, 5.576], [5.689, 3.156, 12.861], [9.135, 4.276, 6.926], [0.604, 6.722, 5.797], [6.324, 7.329, 6.367], [3.176, 3.6, 8.561], [2.951, 10.124, 13.566], [0.614, 0.219, 12.278], [7.91, 2.378, 9.897], [7.843, 4.937, 8.944], [9.776, 2.42, 5.431], [7.094, 8.108, 10.188], [1.799, 8.288, 9.337], [1.421, 3.504, 6.596], [3.222, 7.095, 7.632], [7.965, 4.424, 11.587], [3.409, 7.758, 6.154], [8.639, 8.682, 7.761], [6.216, 7.246, 13.806], [4.869, 7.239, 5.645], [4.358, 8.074, 10.372], [10.0, 7.893, 5.532], [8.78, 8.806, 6.113], [2.723, 10.098, 10.941], [7.026, 10.352, 8.968], [7.381, 8.35, 14.007], [3.206, 3.158, 15.224], [4.895, 7.539, 14.711], [1.311, 3.353, 10.52], [5.224, 0.85, 6.985], [3.758, 9.966, 8.671], [10.179, 3.224, 13.482], [3.588, 4.517, 11.128], [0.204, 5.249, 5.176], [0.657, 6.54, 7.414], [3.181, 9.032, 9.806], [5.748, 2.313, 6.464], [9.149, 0.24, 10.442], [6.05, 0.491, 17.737], [3.596, 2.506, 20.057], [7.864, 2.646, 23.819], [4.609, 2.53, 17.9], [4.929, 4.118, 19.581], [1.992, 6.162, 17.92], [4.925, 8.149, 19.671], [2.686, 9.454, 16.512], [2.16, 3.078, 16.435], [2.614, 6.15, 23.812], [10.022, 7.908, 19.685], [10.306, 2.649, 23.761], [0.704, 7.896, 17.902], [7.866, 6.144, 23.814], [2.607, 9.65, 23.816], [10.259, 7.901, 21.805], [9.01, 7.898, 23.391], [3.84, 9.959, 19.388], [6.423, 9.646, 22.291], [0.711, 2.832, 20.059], [9.011, 0.895, 23.393], [8.812, 6.264, 20.193], [7.537, 4.392, 22.002], [3.508, 6.618, 16.645], [8.678, 7.468, 17.911], [3.758, 0.897, 23.392], [5.01, 0.896, 21.807], [7.539, 0.893, 22.005], [5.101, 1.048, 19.571], [5.01, 7.895, 21.804], [3.758, 7.899, 23.388], [3.76, 4.398, 23.393], [2.202, 9.458, 18.378], [0.951, 9.451, 20.117], [3.113, 7.585, 19.003], [1.174, 6.151, 22.285], [7.388, 6.15, 18.739], [5.897, 6.111, 20.159], [6.424, 6.145, 22.29], [7.538, 7.897, 22.003], [5.01, 4.396, 21.808], [10.261, 0.897, 21.806], [1.219, 6.221, 15.816], [10.306, 6.15, 23.758], [2.252, 2.844, 18.503], [8.541, 9.532, 15.882], [8.898, 9.516, 19.602], [2.288, 7.901, 21.997], [2.289, 0.9, 22.0], [6.202, 9.728, 20.152], [6.423, 2.643, 22.292], [5.712, 1.822, 16.3], [1.171, 9.65, 22.286], [1.569, 0.931, 18.332], [5.19, 5.843, 16.137], [10.302, 9.65, 23.761], [1.174, 2.649, 22.288], [2.612, 2.65, 23.817], [0.669, 4.411, 18.024], [8.917, 1.274, 17.9], [5.937, 4.99, 17.813], [6.277, 2.664, 20.141], [5.048, 9.646, 23.759], [9.011, 4.394, 23.389], [5.054, 2.646, 23.765], [5.056, 6.15, 23.764], [7.859, 9.646, 23.824], [2.288, 4.399, 22.002], [0.912, 6.168, 20.015], [10.106, 4.625, 19.757], [10.26, 4.395, 21.803], [0.517, 4.789, 14.379], [0.114, 6.143, 12.997], [6.466, 0.344, 14.775], [7.247, 2.925, 15.73], [4.426, 4.208, 15.472], [6.696, 5.856, 14.548], [4.88, 0.762, 13.091], [4.084, 1.777, 15.038], [7.709, 3.987, 13.612], [2.698, 8.107, 15.016], [3.186, 4.757, 18.793], [10.194, 0.812, 19.572], [9.331, 5.006, 15.431], [1.44, 2.432, 12.288], [6.136, 7.784, 18.098], [0.281, 8.38, 14.404], [9.076, 3.144, 16.877], [8.488, 4.37, 18.527], [9.778, 7.364, 16.049], [5.752, 9.698, 11.934], [7.684, 9.67, 17.911]]}, "structure_after_r2SCAN": {"cell_angstrom": [10.5, 10.5, 29.0], "elements": "Si Si O O O O Si Si O Si Si Si O O Si O O O O O Si Si Si O Si Si O O Si Si O Si O O O O O Si Si O O O O O O O O O O O Si O Si O O O Si O O O Si O O O O O O O O Si Si O O O O O Hf Hf Hf O O O Hf O O O O O Hf O Hf O Hf O O O O Hf O O Hf O Hf Hf Hf O O Hf Hf O Hf O O O O O Hf O O O O O Hf Hf Hf O Hf O Hf O O O O O O Hf O O O O O Hf O Hf O O O O O Dy O Dy Dy O Dy O Lu O O Dy O Dy O Lu", "tags": "11101110100010000010101010011111000100001110011001001010010111100110010111211111121212222121212112221222111211222212111221212112221111222222112111111111111111111111", "positions_angstrom": [[1.978, 9.758, 12.253], [8.203, 0.984, 9.194], [1.909, 5.739, 9.517], [2.651, 1.291, 7.172], [1.724, 8.143, 12.302], [9.679, 8.519, 11.77], [5.742, 8.256, 11.098], [8.625, 1.405, 6.063], [2.258, 3.715, 13.747], [2.862, 2.906, 7.103], [1.826, 6.92, 8.455], [10.411, 3.842, 6.013], [3.669, 2.105, 11.661], [6.499, 3.457, 7.336], [7.624, 4.631, 7.38], [4.256, 3.054, 6.181], [7.015, 5.874, 6.556], [8.949, 10.359, 5.64], [5.746, 3.64, 10.244], [7.37, 8.236, 5.514], [9.508, 10.14, 11.808], [3.783, 0.12, 7.21], [2.483, 4.284, 9.892], [3.461, 9.398, 6.178], [0.194, 7.73, 12.768], [7.291, 8.768, 8.721], [8.755, 1.414, 7.706], [5.859, 7.011, 12.156], [7.689, 9.921, 14.342], [7.362, 3.914, 10.163], [8.552, 0.052, 13.063], [4.701, 3.401, 11.477], [2.096, 7.242, 5.309], [6.136, 8.044, 7.83], [7.091, 1.838, 5.576], [5.65, 3.164, 12.806], [9.135, 4.276, 6.926], [0.604, 6.722, 5.797], [6.324, 7.329, 6.367], [3.176, 3.6, 8.561], [2.881, 10.138, 13.503], [0.578, 0.194, 12.189], [7.873, 2.373, 9.894], [7.843, 4.937, 8.944], [9.776, 2.42, 5.431], [7.095, 8.1, 10.175], [1.769, 8.307, 9.305], [1.421, 3.504, 6.596], [3.222, 7.095, 7.632], [7.942, 4.451, 11.542], [3.409, 7.758, 6.154], [8.639, 8.682, 7.761], [6.146, 7.286, 13.705], [4.869, 7.239, 5.645], [4.326, 8.025, 10.304], [10.0, 7.893, 5.532], [8.78, 8.806, 6.113], [2.741, 10.1, 10.906], [7.026, 10.352, 8.968], [7.324, 8.377, 13.9], [3.12, 3.231, 15.05], [4.803, 7.601, 14.56], [1.278, 3.384, 10.466], [5.224, 0.85, 6.985], [3.758, 9.966, 8.671], [10.116, 3.228, 13.457], [3.58, 4.547, 11.095], [0.204, 5.249, 5.176], [0.657, 6.54, 7.414], [3.165, 9.017, 9.775], [5.748, 2.313, 6.464], [9.18, 0.254, 10.351], [5.897, 0.59, 17.541], [3.436, 2.633, 19.835], [7.689, 2.803, 23.608], [4.464, 2.638, 17.694], [4.774, 4.256, 19.388], [1.858, 6.292, 17.745], [4.778, 8.293, 19.456], [2.628, 9.546, 16.339], [2.01, 3.214, 16.215], [2.439, 6.307, 23.602], [9.875, 8.044, 19.472], [10.131, 2.806, 23.551], [0.558, 8.026, 17.68], [7.691, 6.301, 23.603], [2.433, 9.806, 23.605], [10.085, 8.058, 21.594], [8.836, 8.055, 23.181], [3.684, 10.103, 19.177], [6.249, 9.802, 22.08], [0.556, 2.97, 19.854], [8.837, 1.052, 23.183], [8.659, 6.401, 20.009], [7.362, 4.549, 21.791], [3.392, 6.705, 16.484], [8.536, 7.579, 17.719], [3.583, 1.054, 23.181], [4.835, 1.053, 21.596], [7.364, 1.05, 21.795], [4.949, 1.179, 19.356], [4.836, 8.052, 21.594], [3.583, 8.056, 23.178], [3.585, 4.555, 23.182], [2.055, 9.598, 18.165], [0.791, 9.593, 19.904], [2.964, 7.728, 18.813], [1.0, 6.308, 22.075], [7.252, 6.273, 18.561], [5.742, 6.265, 19.96], [6.249, 6.302, 22.08], [7.363, 8.054, 21.793], [4.835, 4.553, 21.598], [10.086, 1.054, 21.595], [1.113, 6.306, 15.659], [10.132, 6.307, 23.548], [2.096, 2.964, 18.298], [8.482, 9.607, 15.722], [8.746, 9.639, 19.412], [2.113, 8.058, 21.786], [2.114, 1.057, 21.789], [6.049, 9.87, 19.937], [6.248, 2.8, 22.081], [5.597, 1.927, 16.126], [0.997, 9.807, 22.076], [1.388, 1.065, 18.11], [5.074, 5.926, 15.994], [10.127, 9.807, 23.55], [1.0, 2.806, 22.078], [2.438, 2.806, 23.606], [0.519, 4.534, 17.82], [8.742, 1.366, 17.715], [5.806, 5.084, 17.66], [6.112, 2.808, 19.938], [4.874, 9.802, 23.548], [8.836, 4.551, 23.178], [4.88, 2.802, 23.554], [4.882, 6.306, 23.554], [7.684, 9.803, 23.613], [2.114, 4.556, 21.791], [0.762, 6.313, 19.801], [9.964, 4.764, 19.554], [10.086, 4.552, 21.592], [0.469, 4.823, 14.289], [0.081, 6.138, 12.866], [6.401, 0.405, 14.616], [7.158, 3.008, 15.601], [4.338, 4.27, 15.326], [6.627, 5.922, 14.488], [4.79, 0.75, 12.97], [3.956, 1.829, 14.89], [7.658, 4.07, 13.566], [2.602, 8.153, 14.877], [3.032, 4.871, 18.593], [10.042, 0.934, 19.375], [9.233, 5.099, 15.262], [1.352, 2.43, 12.214], [5.985, 7.891, 17.885], [0.197, 8.424, 14.23], [8.981, 3.236, 16.725], [8.353, 4.496, 18.335], [9.633, 7.427, 15.852], [5.684, 9.648, 11.882], [7.547, 9.783, 17.712]]}, "notes_on_the_results": {"known_limit": "Where our DFT code holds a lanthanide's 4f shell in the core, it uses pslibrary's PAW files with an added f projector. That projector was set by agreement with VASP, so a repeat in VASP isn't wholly independent. "}, "run_times": ["melt and quench of 2 cells with the learned potential PET-MAD, 64 runs (164 atoms): 1,991 to 6,834 s each on 4 vCPUs (AMD EPYC, Intel Xeon).", "r²SCAN relaxation in our DFT code, 128 runs (164 atoms): 151 to 884 s each on 16 vCPUs (AMD EPYC, Intel Xeon).", "HSE06 single point in our DFT code, 4 runs (164 atoms): 485 to 964 s each on 16 vCPUs (AMD EPYC, Intel Xeon)."]}